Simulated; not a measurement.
{"formula": "HgCrF5", "space_group": "C2/c", "property": "magnetic ground state among collinear orders", "method": {"name": "r²SCAN+U (U = 1 eV on Cr)", "program": "dft", "known_error": "On oxides and halides with a U in our tests, it told rightly whether a magnet has a net moment or is an antiferromagnet in 158 of 184, missed measured ordered moments by 0.3 μB on average, and gave an order to 10 of 11 that really have none. Its competing phases and elements may have used any of our builds. Put on one zero, their energies agreed within 0.13 meV per atom in nine of ten, but about one magnetic run in fifty ended in another state."}, "notes": ["The moments are spins alone, and a site's is that within a sphere whose radius is about 0.4 of its atom's shortest bond.", "The values with spin–orbit coupling rest on a further run, with no atom moved and the spins started along c. All the others leave it out.", "In our tests on five chlorides and bromides, the gap in r²SCAN with a U was up to 1.5 eV too narrow. We have tested no fluoride, whose gap may be several eV too narrow."], "caution": "Some of these results are doubtful; see the notes after them.", "values": {"magnetic_order": "antiferromagnetic", "kind_of_order_is_decided_in_this_method": true, "net_moment_μB_per_formula_unit": 0.0, "site_moments_μB": {"Cr": [2.39, -2.39]}, "with_spin_orbit": {"sizes_of_spin_moments_μB": {"Cr": 2.39}}, "without_it_on_the_same_k_points": {"sizes_of_spin_moments_μB": {"Cr": 2.39}}, "list_of_orders": [{"order": "spins opposed in all of the Cr–Cr pairs at 3.80 Å and all at 5.41 Å", "energy_meV_per_magnetic_atom": -5.6}, {"order": "the ground state's order (spins opposed in all of the Cr–Cr pairs at 3.80 Å and none at 5.41 Å)", "energy_meV_per_magnetic_atom": -5.5}, {"order": "spins opposed in all of the Cr–Cr pairs at 3.80 Å and half at 5.41 Å", "energy_meV_per_magnetic_atom": -5.5}, {"order": "spins opposed in half of the Cr–Cr pairs at 3.80 Å and none at 5.41 Å", "energy_meV_per_magnetic_atom": -2.6}, {"order": "parallel spins", "energy_meV_per_magnetic_atom": 0}]}, "structure": {"cell": {"a": 8.637, "b": 6.503, "c": 7.605, "beta": 113}, "sites": [["Hg", "4e", 0, 0.468, 0.25], ["Cr", "4a", 0, 0, 0], ["F", "4e", 0, 0.0547, 0.25], ["F", "8f", 0.0517, 0.2847, 0.9939], ["F", "8f", 0.2297, 0.0743, 0.6153]], "relaxed_in": "r²SCAN+U (U = 1 eV on Cr)", "starting_structure": "a calculated one, made by putting other elements into a structure from the Materials Project or the Crystallography Open Database and relaxing it with the learned potential PET-OMat"}, "ground_state": {"method": "r²SCAN+U", "program": "dft", "energy_above_hull_meV_per_atom": 32}, "notes_on_the_results": {"notes": ["By their coarse meshes of k-points, the list's energies can be several meV off.", "Spins are opposed in all of the Cr–Cr pairs at 3.80 Å and in none at 5.41 Å. The spins form alternating (001) layers, 3.5 Å apart. The pairs that F bridges at over 140° are Cr–F–Cr at 3.80 Å (159°), all opposed.", "This is the lowest state found from nine collinear starts. The list's distances and energies, per Cr, are from rougher runs with fewer k-points, on the structure relaxed from parallel spins. With the two compared states relaxed and with the full k-points, this state lies 6.0 meV per Cr below parallel spins. The order that is lowest in the list has no final run to set against this one, so the pattern of the opposed spins is in doubt. The list leaves out further states, from −2.0 up."]}}